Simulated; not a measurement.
{"formula": "K8As2Se", "space_group": "Immm", "property": "orbital make-up of the electronic states", "method": {"name": "r²SCAN+rVV10, with Löwdin's projections of the states", "program": "our DFT code", "known_error": "In our tests on 61 crystals, our DFT code and VASP agreed within 0.05 eV on a centre and 1 point on a share nine times in ten, but another choice of orbitals often changes a share by 10 to 60% of itself, and typically moves a centre by 0.1 eV, or by 0.3 for an early metal's d and 0.7 for a metal's p."}, "notes": ["Our DFT code projects the states on free atoms' orbitals, made orthogonal by Löwdin's method, and our own script averages over energy, so counts and shares are approximate.", "A shell's centre is the mean energy of the middle 80% of its filled states, over all its element's atoms, and its marks are the means around their 10% and 90% points. Its count includes its share of the bonds, so a formally empty shell has one too.", "Energies are from the valence-band top, and states are counted down to −17 eV. A shell may have gaps between its marks, so its centre is a mean and needn't be a level. Weight in a distant band can pull a mark far out, and the centre too.", "The shares of the highest filled and the lowest empty state are means over any states that are degenerate with them. Those within 0.3 eV can differ, since a flatter band nearby can outweigh that state.", "These states are calculated without spin–orbit coupling, which would split Se 4p."], "caution": "Some of these results are doubtful; see the notes after them.", "values": {"filled_shells": {"K 3p": {"electrons_per_atom": 6.0, "centre_eV": -14.92, "lower_mark_eV": -15.6, "upper_mark_eV": -14.5}, "As 4s": {"electrons_per_atom": 1.8, "centre_eV": -8.44, "lower_mark_eV": -8.5, "upper_mark_eV": -8.4}, "As 4p": {"electrons_per_atom": 4.8, "centre_eV": -0.36, "lower_mark_eV": -0.8, "upper_mark_eV": -0.1}, "Se 4p": {"electrons_per_atom": 5.4, "centre_eV": -2.18, "lower_mark_eV": -2.4, "upper_mark_eV": -1.9}}, "shares_within_0.3_eV_of_the_valence_band_top_percent": {"As 4p": 89, "the rest": 11}, "shares_within_0.3_eV_of_the_conduction_band_bottom_percent": {"As 4s": 13, "As 4p": 11, "Se 4p": 1, "the rest": 75}, "shares_of_the_highest_filled_state_percent": {"As 4p": 94, "the rest": 6}, "shares_of_the_lowest_empty_state_percent": {"As 4s": 15, "As 4p": 3, "the rest": 82}}, "structure": {"cell": {"a": 5.573, "b": 7.868, "c": 16.837}, "sites": [["K", "4g", 0, 0.2762, 0], ["K", "4i", 0, 0, 0.1856], ["K", "8l", 0, 0.236, 0.3493], ["As", "4j", 0.5, 0, 0.321], ["Se", "2b", 0, 0.5, 0.5]], "relaxed_in": "r²SCAN+rVV10", "starting_structure": "a calculated one from the Alexandria database"}, "ground_state": {"method": "r²SCAN+rVV10", "program": "our DFT code", "energy_above_hull_meV_per_atom": 14, "magnetic_order": "none"}, "notes_on_the_results": {"notes": ["The highest energy at which K 3p holds most of the states is −14.45 eV, and the next band begins 2.30 eV above that.", "The rest of the states lies in shells that aren't named, such as most elements' outer s, or in no orbital, as between the atoms. At the conduction-band bottom it is so large that the named shells are a poor description. Most metals' empty p shells aren't projected on, so their neighbours' counts and shares take in part of that weight.", "The remaining notes are on the crystal's structure and ground state.", "At its size, the gap in r²SCAN+rVV10 is typically 20 to 40% too narrow, by our tests, and can be under half the real one."]}, "run_times": {"this_property": ["Our DFT code, r²SCAN+rVV10 single point with density of states (11 atoms, 6×6×6 k-mesh, 11×11×11 k-mesh for the density of states): 78 s on 16 vCPUs (Intel Xeon)."]}}